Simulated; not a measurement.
{"formula": "LiWCl6", "space_group": "P1", "property": "electric field gradients and quadrupole couplings", "method": {"name": "r²SCAN+U+rVV10 (U = 3 eV on W)", "program": "dft", "known_error": "In our tests on 74 crystals, none a known magnet or with a U, 83 quadrupole couplings lay typically 10% from the measured ones, but small ones can be far off, and in four salts with nearly degenerate d orbitals Fe's Mössbauer splittings were mostly 1.6 to 3 times too large."}, "notes": ["The gradients are for atoms at rest. Vzz is the tensor's principal value of largest size. A coupling is the size of eQVzz/h, for the isotope's tabulated quadrupole moment Q (Stone, IAEA, INDC(NDS)-0833, 2021). A site's number counts its element's sites in the structure's order.", "Spin–orbit coupling is left out, which can move the gradients at and beside W. In our tests it moved some heavy elements' by next to nothing, and Bi's in Bi₂Se₃ by over half.", "We haven't compared a gradient at W1, W2, W3 and W4 with measurement, so the known error doesn't cover it.", "The gradients are those of the magnetic state, whose order, uneven filling of the orbitals or slight distortion can give a site a gradient or an asymmetry that the structure's symmetry forbids. Where it makes a site's atoms differ, the largest is given. An NQR line leaves out the hyperfine field of that order, which would split it.", "The remaining notes are on the crystal's structure and ground state.", "The magnetic orders were compared without spin–orbit coupling, which is strong on W, and can change which is lowest.", "r²SCAN+U+rVV10 can choose the wrong magnetic order, or give one to a crystal that really has none.", "A U can give moments to a compound with one d electron that really has none, as it does the metal SrVO₃, and VO₂, whose ions really pair.", "With a U, an order of the d orbitals can distort a crystal far more than it really does."], "caution": "Some of these results are doubtful; see the notes after them.", "structure": {"cell": {"a": 9.11, "b": 9.119, "c": 9.122, "alpha": 84.92, "beta": 85.06, "gamma": 85.02}, "sites": [["Li", "1a", 0, 0, 0], ["Li", "1a", 0.001, 0.4988, 0.5034], ["Li", "1a", 0.5013, 0.4984, 0.9988], ["Li", "1a", 0.8373, 0.3335, 0.8373], ["W", "1a", 0.1697, 0.6642, 0.17], ["W", "1a", 0.1837, 0.1577, 0.6628], ["W", "1a", 0.662, 0.1584, 0.1841], ["W", "1a", 0.6627, 0.6799, 0.6627], ["Cl", "1a", 0.089, 0.4317, 0.246], ["Cl", "1a", 0.0922, 0.2417, 0.9022], ["Cl", "1a", 0.098, 0.9259, 0.7473], ["Cl", "1a", 0.0997, 0.7358, 0.4097], ["Cl", "1a", 0.2355, 0.0856, 0.4328], ["Cl", "1a", 0.2413, 0.9018, 0.0972], ["Cl", "1a", 0.2464, 0.5805, 0.9364], ["Cl", "1a", 0.251, 0.3985, 0.5888], ["Cl", "1a", 0.4048, 0.0955, 0.7546], ["Cl", "1a", 0.4064, 0.5923, 0.2429], ["Cl", "1a", 0.4299, 0.2429, 0.0992], ["Cl", "1a", 0.432, 0.7319, 0.5916], ["Cl", "1a", 0.5893, 0.9283, 0.2362], ["Cl", "1a", 0.5901, 0.7468, 0.9036], ["Cl", "1a", 0.5947, 0.4316, 0.7456], ["Cl", "1a", 0.6004, 0.2492, 0.4053], ["Cl", "1a", 0.7444, 0.0908, 0.9361], ["Cl", "1a", 0.7459, 0.5945, 0.4309], ["Cl", "1a", 0.7466, 0.3979, 0.093], ["Cl", "1a", 0.7544, 0.9009, 0.5999], ["Cl", "1a", 0.9023, 0.5882, 0.747], ["Cl", "1a", 0.9034, 0.0842, 0.2504], ["Cl", "1a", 0.9356, 0.2412, 0.5948], ["Cl", "1a", 0.9372, 0.7431, 0.0887]], "relaxed_in": "r²SCAN+U+rVV10 (U = 3 eV on W)", "starting_structure": "a measured one from the Crystallography Open Database"}, "values": {"sites": {"Li1": {"Vzz_1e21_V_per_m2": -0.011, "asymmetry": 0.82, "isotope": "7Li", "quadrupole_coupling_size_MHz": 0.01, "highest_NQR_line_MHz": 0.006}, "Li2": {"Vzz_1e21_V_per_m2": 0.012, "asymmetry": 0.87, "isotope": "7Li", "quadrupole_coupling_size_MHz": 0.012, "highest_NQR_line_MHz": 0.007}, "Li3": {"Vzz_1e21_V_per_m2": 0.007, "asymmetry": 0.94, "isotope": "7Li", "quadrupole_coupling_size_MHz": 0.0072, "highest_NQR_line_MHz": 0.0041}, "Li4": {"Vzz_1e21_V_per_m2": 0.0}, "W1": {"Vzz_1e21_V_per_m2": 30.4, "asymmetry": 0.13}, "W2": {"Vzz_1e21_V_per_m2": 26.7, "asymmetry": 0.19}, "W3": {"Vzz_1e21_V_per_m2": 26.7, "asymmetry": 0.19}, "W4": {"Vzz_1e21_V_per_m2": 26.2, "asymmetry": 0.18}, "Cl1": {"Vzz_1e21_V_per_m2": 11.4, "asymmetry": 0.24, "Vzz_axis": "towards a neighbouring W", "isotope": "35Cl", "quadrupole_coupling_size_MHz": 22.4, "highest_NQR_line_MHz": 11.3}, "Cl2": {"Vzz_1e21_V_per_m2": 12.0, "asymmetry": 0.1, "Vzz_axis": "towards a neighbouring W", "isotope": "35Cl", "quadrupole_coupling_size_MHz": 23.8, "highest_NQR_line_MHz": 11.9}, "Cl3": {"Vzz_1e21_V_per_m2": 12.6, "asymmetry": 0.54, "Vzz_axis": "towards a neighbouring W", "isotope": "35Cl", "quadrupole_coupling_size_MHz": 24.9, "highest_NQR_line_MHz": 13.0}, "Cl4": {"Vzz_1e21_V_per_m2": 12.7, "asymmetry": 0.54, "Vzz_axis": "towards a neighbouring W", "isotope": "35Cl", "quadrupole_coupling_size_MHz": 25.0, "highest_NQR_line_MHz": 13.1}, "Cl5": {"Vzz_1e21_V_per_m2": 11.0, "asymmetry": 0.53, "Vzz_axis": "towards a neighbouring W", "isotope": "35Cl", "quadrupole_coupling_size_MHz": 21.8, "highest_NQR_line_MHz": 11.4}, "Cl6": {"Vzz_1e21_V_per_m2": 11.9, "asymmetry": 0.38, "Vzz_axis": "towards a neighbouring W", "isotope": "35Cl", "quadrupole_coupling_size_MHz": 23.4, "highest_NQR_line_MHz": 12.0}, "Cl7": {"Vzz_1e21_V_per_m2": 12.7, "asymmetry": 0.58, "Vzz_axis": "towards a neighbouring W", "isotope": "35Cl", "quadrupole_coupling_size_MHz": 25.1, "highest_NQR_line_MHz": 13.3}, "Cl8": {"Vzz_1e21_V_per_m2": 12.7, "asymmetry": 0.54, "Vzz_axis": "towards a neighbouring W", "isotope": "35Cl", "quadrupole_coupling_size_MHz": 25.0, "highest_NQR_line_MHz": 13.1}, "Cl9": {"Vzz_1e21_V_per_m2": 11.2, "asymmetry": 0.59, "Vzz_axis": "towards a neighbouring W", "isotope": "35Cl", "quadrupole_coupling_size_MHz": 22.0, "highest_NQR_line_MHz": 11.6}, "Cl10": {"Vzz_1e21_V_per_m2": 11.4, "asymmetry": 0.22, "Vzz_axis": "towards a neighbouring W", "isotope": "35Cl", "quadrupole_coupling_size_MHz": 22.6, "highest_NQR_line_MHz": 11.4}, "Cl11": {"Vzz_1e21_V_per_m2": 12.6, "asymmetry": 0.54, "Vzz_axis": "towards a neighbouring W", "isotope": "35Cl", "quadrupole_coupling_size_MHz": 24.9, "highest_NQR_line_MHz": 13.0}, "Cl12": {"Vzz_1e21_V_per_m2": 10.9, "asymmetry": 0.51, "Vzz_axis": "towards a neighbouring W", "isotope": "35Cl", "quadrupole_coupling_size_MHz": 21.5, "highest_NQR_line_MHz": 11.2}, "Cl13": {"Vzz_1e21_V_per_m2": 11.0, "asymmetry": 0.51, "Vzz_axis": "towards a neighbouring W", "isotope": "35Cl", "quadrupole_coupling_size_MHz": 21.7, "highest_NQR_line_MHz": 11.3}, "Cl14": {"Vzz_1e21_V_per_m2": 12.7, "asymmetry": 0.53, "Vzz_axis": "towards a neighbouring W", "isotope": "35Cl", "quadrupole_coupling_size_MHz": 25.0, "highest_NQR_line_MHz": 13.1}, "Cl15": {"Vzz_1e21_V_per_m2": 12.0, "asymmetry": 0.08, "Vzz_axis": "towards a neighbouring W", "isotope": "35Cl", "quadrupole_coupling_size_MHz": 23.7, "highest_NQR_line_MHz": 11.9}, "Cl16": {"Vzz_1e21_V_per_m2": 11.2, "asymmetry": 0.6, "Vzz_axis": "towards a neighbouring W", "isotope": "35Cl", "quadrupole_coupling_size_MHz": 22.1, "highest_NQR_line_MHz": 11.7}, "Cl17": {"Vzz_1e21_V_per_m2": 12.0, "asymmetry": 0.08, "Vzz_axis": "towards a neighbouring W", "isotope": "35Cl", "quadrupole_coupling_size_MHz": 23.7, "highest_NQR_line_MHz": 11.9}, "Cl18": {"Vzz_1e21_V_per_m2": 12.6, "asymmetry": 0.53, "Vzz_axis": "towards a neighbouring W", "isotope": "35Cl", "quadrupole_coupling_size_MHz": 25.0, "highest_NQR_line_MHz": 13.1}, "Cl19": {"Vzz_1e21_V_per_m2": 12.1, "asymmetry": 0.09, "Vzz_axis": "towards a neighbouring W", "isotope": "35Cl", "quadrupole_coupling_size_MHz": 23.8, "highest_NQR_line_MHz": 11.9}, "Cl20": {"Vzz_1e21_V_per_m2": 11.2, "asymmetry": 0.6, "Vzz_axis": "towards a neighbouring W", "isotope": "35Cl", "quadrupole_coupling_size_MHz": 22.1, "highest_NQR_line_MHz": 11.7}, "Cl21": {"Vzz_1e21_V_per_m2": 12.0, "asymmetry": 0.09, "Vzz_axis": "towards a neighbouring W", "isotope": "35Cl", "quadrupole_coupling_size_MHz": 23.6, "highest_NQR_line_MHz": 11.8}, "Cl22": {"Vzz_1e21_V_per_m2": 12.6, "asymmetry": 0.54, "Vzz_axis": "towards a neighbouring W", "isotope": "35Cl", "quadrupole_coupling_size_MHz": 25.0, "highest_NQR_line_MHz": 13.1}, "Cl23": {"Vzz_1e21_V_per_m2": 12.0, "asymmetry": 0.09, "Vzz_axis": "towards a neighbouring W", "isotope": "35Cl", "quadrupole_coupling_size_MHz": 23.7, "highest_NQR_line_MHz": 11.9}, "Cl24": {"Vzz_1e21_V_per_m2": 11.9, "asymmetry": 0.38, "Vzz_axis": "towards a neighbouring W", "isotope": "35Cl", "quadrupole_coupling_size_MHz": 23.4, "highest_NQR_line_MHz": 12.0}}}, "ground_state": {"method": "r²SCAN+U+rVV10", "program": "dft", "energy_above_hull_meV_per_atom": 0, "magnetic_order": "ferrimagnetic", "kind_of_order_is_decided_in_this_method": false}, "notes_on_the_results": {"notes": ["By Löwdin's projections, Cl14's p orbital along the axis of Vzz holds 1.66 electrons, and the two across it 1.88 each on average; Cl7's p orbital along the axis of Vzz holds 1.66 electrons, and the two across it 1.87 each on average; Cl8's p orbital along the axis of Vzz holds 1.66 electrons, and the two across it 1.88 each on average. These counts move charge from anions to cations, so they compare only between sites with like neighbours, and to about 0.03 electron. In our tests such counts followed large changes of a gradient, but not always those of about 10%.", "At Li4, Vzz is under 0.005 in size, and is counted as zero.", "Where the asymmetry is near 1, Vzz's sign and axis say little.", "The remaining notes are on the crystal's structure and ground state.", "The crystal's structure is within 0.1 Å of space group R3.", "The crystal's relaxation began in space group R3 with 32 atoms in the primitive cell, and didn't keep that symmetry.", "Learned potentials relaxed some other structures of this formula and put them higher, and DFT didn't calculate them, so one may still be lower.", "The electrons with a U may settle in several states, and this is the lowest that a search found in this cell.", "The gap in r²SCAN+U+rVV10 may be too narrow, but a U on Mo or W can also open a gap in a crystal that is really a metal."]}, "run_times": {"this_property": ["r²SCAN+U+rVV10 single point with electric field gradients (32 atoms, 4×4×4 k-mesh, spin-polarised): 3.9 min on 16 vCPUs (AMD EPYC).", "r²SCAN+U+rVV10 single point (32 atoms, 4×4×4 k-mesh, spin-polarised): 4.0 min on 16 vCPUs (AMD EPYC).", "Together these used 2.1 vCPU-hours."]}}